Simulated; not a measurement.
{"step": "SiH2I2* → SiH2I* + I*", "face": "tetragonal WSi₂(112)", "about": "Part of a network of reactions for the thermal atomic layer deposition of WSi2 on itself. The slab was cut from the crystal at rev-vdW-DF2's lattice (a = 3.226, c = 7.858 Å), and is 8.4 Å thick, with its lowest 57% of atoms held and Si outermost. In rev-vdW-DF2 it had the lowest surface energy of 19 endings of 9 low-index faces that aren't polar, each in its smallest cell, at chemical potentials midway between those of the film's equilibria with its two neighbouring solids. In rev-vdW-DF2's tests of this slab with Cl, CO and an adatom, a finer k-mesh than the energies' moved an energy of adsorption by up to 0.005 eV (0.3%), a wider cell (where the site was the same) by 0.04 eV (2.4%), and more held layers by 0.09 eV (5.5%), where the percentages are of those energies' mean size. Its outer atoms shift off their symmetric places, in patterns that lie within 0.02 eV a cell of one another. The film is taken to be this form of the crystal, though it may grow in another, or be amorphous.", "method": "Plane-wave PAW DFT in our DFT code. rev-vdW-DF2 made the structures and vibrations, from starts that learned potentials proposed, and r²SCAN+rVV10, optB88-vdW and RPBE are single points on those structures. optB88-vdW is close kin to rev-vdW-DF2, so their agreement shows little, and RPBE has no dispersion, so it binds large fragments too weakly. A star marks what is adsorbed. Each fragment is alone in its cell on a clean face, where a film that grows is crowded and rough. Energies are electronic, with no zero-point energy unless they say so. The slab is W24Si60, with its lowest 48 atoms held, in a cell of 1.24 nm² by 27.5 Å, with a dipole correction. Its k-mesh is 2×2 shifted for structures and 3×3 for energies, which are extrapolated from a Gaussian smearing of 0.2 eV. Each energy had a search for lower electronic states. rev-vdW-DF2's also tested for a magnet, and the other methods have spin only where it found one. Wavenumbers are with the slab held still, so by the reduced mass the stretch of a bond to one of its atoms is too low, by up to about half where that atom is much the lighter. Reactants and products are each at their lowest found, and apart, from runs that aren't among those timed here. For a metal complex that any cycle doses, a whole silane, H2, O2, O3 and N2O, that is only among the forms in which it lands from the gas. Free molecules and solids were relaxed in rev-vdW-DF2 too, in cells and meshes of their own, and each method has one cutoff for them and the slab. Atoms count as bonded within 1.22 times the sum of their covalent radii plus 0.1 Å, and hollows of different stacking aren't told apart.", "search": "The learned potential PET-MAD began 18 scans and 40 guesses with the bonds half made, and refined the lowest, which it also tried at 24 other places. Another learned potential climbed from 32 copies of the lowest tops. DFT tried 4 of the lowest paths, and a lower one may exist. Moves between sites and conformers are taken to be faster than the step. One calculator jumped between all these structures, which is the likely cause of any warning on its trajectory's energy.", "known_errors": ["Against 15 barriers of small molecules on Ru, Rh, Ir and NiAl, derived from measurements (three are those of functionals that match molecular beams, one of them RPBE), the mean absolute error was 0.41 eV (46% of the mean size) in rev-vdW-DF2, 0.50 (55%) in r²SCAN+rVV10, 0.35 (39%) in optB88-vdW and 0.16 (18%) in RPBE. On average rev-vdW-DF2 put the 7 from the gas 0.56 eV (77%) too low, the 5 splittings on the surface 0.29 eV (31%) too low and the 3 recombinations 0.28 eV (22%) too high. In rev-vdW-DF2, 29 differences between them of over 0.2 eV (0.87 on average) were 58% off, and 86% had the right sign. So rev-vdW-DF2 missed our pass mark (0.2 eV and 25%, with differences under 50% off and 85% right in sign). RPBE met it. Trends between faces are barely tested. No measured case had a halogen, a precursor or a large ligand, or was on Mo or a silicide.", "A random 162 steps were searched again on PET-MAD alone, about three times as hard and from another seed. In rev-vdW-DF2 its top was over 0.1 eV lower (about 14% of a typical barrier) in 24, and that much higher in 11. Only 10 of the lower ones were converged saddles that lead to the products, and those were at most 0.5 eV lower.", "As a test of the program alone, VASP made r²SCAN+rVV10 single points on the same structures for 1099 steps of smaller fragments without spin. Its barriers differed from our DFT code's by a mean 0.004 eV (0.6% of their mean size), and by at most 0.03."], "outcome": "The top is a saddle that was converged on DFT's forces, with a negative curvature along its mode. DFT relaxations from its two sides gave the structures before and after it. Those could stop at 0.05 eV/Å, so either may be a shelf and no true minimum.", "top_above_the_reactants_eV": {"rev-vdW-DF2": 0.16, "r²SCAN+rVV10": 0.23, "optB88-vdW": 0.21, "RPBE": 0.33, "range": "0.17 eV, 73% of their mean size (0.07 eV without RPBE)"}, "top_above_the_free_molecule_eV": {"rev-vdW-DF2": -0.47, "r²SCAN+rVV10": -0.43, "optB88-vdW": -0.49, "RPBE": 0.51, "range": "1.00 eV, 211% of their mean size (0.06 eV without RPBE)", "signs": "differ, but only by RPBE's"}, "reaction_energy_eV": {"rev-vdW-DF2": -1.4, "r²SCAN+rVV10": -1.54, "optB88-vdW": -1.41, "RPBE": -1.44, "range": "0.14 eV, 10% of their mean size (0.14 eV without RPBE)", "signs": "agree"}, "rates": {"about": "By transition-state theory, at kT/h over the highest in free energy of the top and the two sides, with no tunnelling, diffusion or count of equivalent paths. Where two fragments meet, a constant is per site, and is to be multiplied by both coverages. The adsorbate's atoms vibrate harmonically on a rigid slab, with imaginary modes and those under 50 cm⁻¹ raised to that, which understates the entropy of what is loosely bound.", "°C": [200, 300, 400], "forward": {"rev-vdW-DF2_zero_point_change_to_the_top_eV": -0.04, "rev-vdW-DF2_prefactor_over_the_top_at_300_°C_per_s": "3.0e+12", "log10_rate_constant_per_s": {"rev-vdW-DF2": [11.1, 11.4, 11.6], "r²SCAN+rVV10": [10.4, 10.8, 11.1], "optB88-vdW": [10.6, 10.9, 11.2], "RPBE": [9.4, 9.9, 10.3], "range": [1.7, 1.5, 1.3], "range_without_RPBE": [0.7, 0.6, 0.5]}}, "backward": {"rev-vdW-DF2_zero_point_change_to_the_top_eV": -0.03, "rev-vdW-DF2_prefactor_over_the_top_at_300_°C_per_s": "2.8e+12", "log10_rate_constant_per_s": {"rev-vdW-DF2": [-3.9, -1.0, 1.0], "r²SCAN+rVV10": [-6.0, -2.8, -0.5], "optB88-vdW": [-4.5, -1.5, 0.6], "RPBE": [-6.1, -2.8, -0.5], "range": [2.2, 1.8, 1.5], "range_without_RPBE": [2.1, 1.8, 1.5]}}, "from_the_gas": {"about": "Of an ideal gas that is trapped at every collision, and then either leaves or takes this step, on 15 sites a nm².", "collisions_per_site_and_s_at_10_Pa": [4800.0, 4400.0, 4000.0], "log10_chance_per_collision": {"rev-vdW-DF2": [-0.1, -0.5, -0.8], "r²SCAN+rVV10": [-0.3, -0.7, -1.0], "optB88-vdW": [-0.1, -0.4, -0.7], "RPBE": [-10.0, -8.9, -8.1], "range": [9.9, 8.5, 7.4], "range_without_RPBE": [0.2, 0.3, 0.3]}}}, "in_rev-vdW-DF2": {"apart": {"SiH2I2*": "no bond to the slab", "I*": "I to 1 Si", "SiH2I*": "Si to 1 Si"}, "along_the_path": {"before": {"eV_against_the_top_on_the_structures_mesh": -0.16, "parting_Si2–I5_Å": 2.47, "bonded": "no bond to the slab"}, "top": {"eV_against_the_top_on_the_structures_mesh": 0.0, "parting_Si2–I5_Å": 2.55, "bonded": "I to 1 Si (×2)"}, "after": {"eV_against_the_top_on_the_structures_mesh": -0.95, "parting_Si2–I5_Å": 3.94, "bonded": "I to 1 Si (×2); Si to 1 Si"}}, "at_the_top": {"bonds_to_the_slab_Å": {"I1–Si(s)": [2.99], "I5–Si(s)": [3.0]}, "own_bonds_Å": {"I1–Si2": 2.54, "Si2–H3": 1.49, "Si2–H4": 1.51, "Si2–I5": 2.55}, "bader_charge_e": -0.04, "bader_charges_e": {"I1": -0.38, "Si2": 1.94, "H3": -0.63, "H4": -0.59, "I5": -0.37}, "work_function_eV": {"clean": 4.63, "with_it": 4.26}, "largest_move_of_a_slab_atom_Å": 0.07, "wavenumbers_cm-1": "106i 20 26 28 55 59 92 231 269 400 447 720 875 1959 2134", "structure_Å": "I1 0.00 0.00 2.85; Si2 0.50 -2.47 2.56; H3 0.10 -2.90 3.94; H4 -0.38 -3.23 1.59; I5 2.98 -3.02 2.83; Si(s) 0.51 0.52 -0.05; Si(s) 3.80 -2.75 -0.05"}}, "notes": ["SiH2I2* is taken as it lands from the gas, with no full bond from its Si to the slab. A form with one may be much lower, and may be the one in which it lands on another face.", "In RPBE the reactant lies above the free molecule at this structure, so that method's rates here mean little."], "run_times": ["a search for a fragment's poses with the learned potential PET-MAD (89 atoms): 413 s on 16 vCPUs (AMD EPYC).", "a search for a step's saddles with the learned potential PET-MAD (89 atoms): 1,742 s on 16 vCPUs (AMD EPYC).", "rev-vdW-DF2 search for a saddle and its ends in our DFT code, with the learned potential PET-MAD choosing the steps, 2 runs (89 atoms): 609 to 989 s each on 16 vCPUs (AMD EPYC).", "rev-vdW-DF2 relaxation of a slab in our DFT code (84 atoms): 26 s on 16 vCPUs (AMD EPYC).", "rev-vdW-DF2 single point on a slab in our DFT code, with a search for lower electronic states, 3 runs (84 to 89 atoms): 15 to 788 s each on 16 vCPUs (AMD EPYC, Intel Xeon).", "r²SCAN+rVV10 single point on a slab in our DFT code, with a search for lower electronic states, 2 runs (84 to 89 atoms): 90 to 123 s each on 16 vCPUs (AMD EPYC).", "optB88-vdW single point on a slab in our DFT code, with a search for lower electronic states, 2 runs (84 to 89 atoms): 30 to 40 s each on 16 vCPUs (AMD EPYC).", "RPBE single point on a slab in our DFT code, with a search for lower electronic states, 2 runs (84 to 89 atoms): 39 to 98 s each on 16 vCPUs (Intel Xeon).", "searches for saddles and their ends with a learned potential, and not DFT (89 atoms): 17 s on one shared H100.", "rev-vdW-DF2 force constants of an adsorbate by finite differences in our DFT code (89 atoms): 341 s on 16 vCPUs (AMD EPYC)."]}